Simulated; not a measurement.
{"pair": "Cu–La", "atomic_numbers": [29, 57], "series": ["Short-range repulsion between Cu and another atom", "Short-range repulsion between La and another atom"], "about": "The energy of two neutral atoms as they're pushed together, over that of the separate atoms in the same method. It sets how an ion scatters and slows in plasma etching, sputtering and implantation. Each value is that of the lowest electronic state found with the nuclei at rest. A real collision can be too fast to stay in that state, and can eject electrons, and in a solid the neighbours change the last few eV.", "method": "All-electron calculations in PySCF, spin-unrestricted, with scalar relativity (spin-free X2C), Gaussian nuclei, density fitting and no spin–orbit coupling. The basis is Dyall's uncontracted all-electron triple-zeta one, to which we added even-tempered diffuse functions, and d and f functions in its gaps. It has no counterpoise correction. Of the functionals, r²SCAN is the main one, and only ωB97M-V has a term for dispersion.", "search": "At each distance r²SCAN searched the spins and the numbers of filled σ, π, δ and φ orbitals, in the like double-zeta basis, with real orbitals and the symmetry C2v. It moved one electron at a time, tried the neighbouring distances' configurations and orbitals, and tried opposite spins on the two atoms. The other methods ranked up to twelve of its configurations within 2 eV of its lowest, in that basis. Its own lowest few and each of theirs were then run in the triple-zeta basis, where each method gives its lowest. They all start from r²SCAN's orbitals, so they can miss a state that it puts higher or lacks, as where Hartree–Fock would part the two spins further, or slide into another of the same symmetry. No solution's stability was tested, so one may be a saddle point, and too high. For each free atom, up to eight within 2 eV were run in every method. A d-block atom was also run from every high-spin filling of its s and d orbitals, and of their hybrids. Under about 100 eV, Hartree–Fock then made a like search of its own for the pair, and gives the lower of its two results. MP2 and CCSD(T) weren't run on that search's states.", "correlated_methods": "CCSD(T) is unrestricted MP2 in the triple-zeta basis, plus the difference between CCSD(T) and MP2 in the double-zeta one, without its highest empty orbitals. For the pair it's the lowest over the configurations that are lowest in r²SCAN, ωB97M-V or MP2. A run with an amplitude over 0.6 has broken down, and isn't counted, for the pair or for an atom. CCSD(T) also needs the same Hartree–Fock determinant in both bases. So under 100 eV it isn't given where a jump in the difference between their MP2 correlation energies suggests otherwise, as at about 0.2% of points. MP2 and CCSD(T) correlate the outer 22 of the 86 electrons, and are given only at distances where a gap still lies between those and the rest. In MP2 tests of four heavy pairs that freeze shallow shells, that raised the repulsion by up to 4% at 20 to 110 eV, and by up to 16% at a few eV.", "formulas": "ZBL, Kr–C and Molière aren't calculations of this pair. They're the general screened Coulomb formulas that simulators of sputtering and implantation use, with the last two on Firsov's screening length, as in SDTrimSP's manual (Mutzke et al., report IPP 2019-02).", "numerical_checks": "A sample of 89 pairs was searched again, about twice as widely. Atoms with open d shells are the hardest to search, and there is one such atom in 39 of those pairs, and two in 14. Of the sample's 1845 distances, the second search was over 0.05 eV lower at 5 (at worst by 0.08 eV, for Mg–La at 2.2 Å, or 4% of its energy of 2.11 eV), and the first at 4 (at worst by 0.12 eV, for Br–Zr at 2 Å, or 7.1% of its energy of -1.67 eV). At 24 test geometries of 12 pairs, a much finer grid, exact integrals on the same density, and dropping fewer nearly dependent functions each moved r²SCAN's repulsion by at most 0.004 eV, and at most 0.7%.", "lab_check": "This sort of pair hasn't been checked against measurements, which we have only for pairs of noble gases. Pairs of noble gases missed our check against 26 curves of 14 pairs, which were fitted to the scattering of fast beams between 1954 and 1974, and mostly come from one review (Leonas, Sov. Phys. Usp. 15, 266 (1973)). At the middles of those curves, from 0.4 to 78 eV, r²SCAN's closest approach is off by a mean 5.4% (the mark was 5%, the signed mean is +3.7% and the worst 13%), CCSD(T)'s by 5.4% and the ZBL formula's by 9.7%. In its changes between pairs, of a mean 0.61 Å, r²SCAN is off by 21% (the mark was a third), with the right sign in 219 of the 222 over 0.1 Å.", "doubts": ["CCSD(T) puts the free La atom's configuration that is lowest in r²SCAN 0.4 eV over another. So the two methods' curves end in unlike atoms, and r²SCAN's last few eV are less sure, as are the formulas' errors against them.", "Some of these results are doubtful; see the notes after them."], "free_atoms_in_r²SCAN": {"Cu": {"spin": 1, "highest_filled_level_eV": -4.91}, "La": {"spin": 3, "highest_filled_level_eV": -2.94, "spin_in_other_methods": {"LDA": 1, "PBE0": 1, "ωB97M-V": 1, "MP2": 1, "CCSD(T)": 1}}}, "energies_eV": [{"distance_Å": 0.3, "r²SCAN": 9718.1, "LDA": 9694.1, "PBE0": 9712.8, "ωB97M-V": 9718.2, "Hartree–Fock": 9730.1, "ZBL": 10193.1, "Kr–C": 9686.1, "Molière": 10267.4}, {"distance_Å": 0.35, "r²SCAN": 6536.9, "LDA": 6517.1, "PBE0": 6533.6, "ωB97M-V": 6538.2, "Hartree–Fock": 6550.3, "ZBL": 6834.0, "Kr–C": 6486.0, "Molière": 7190.5}, {"distance_Å": 0.4, "r²SCAN": 4560.5, "LDA": 4544.3, "PBE0": 4558.4, "ωB97M-V": 4562.4, "Hartree–Fock": 4574.5, "ZBL": 4742.0, "Kr–C": 4484.3, "Molière": 5193.4}, {"distance_Å": 0.45, "r²SCAN": 3192.2, "LDA": 3180.2, "PBE0": 3190.9, "ωB97M-V": 3194.3, "Hartree–Fock": 3202.2, "MP2": 3200.5, "CCSD(T)": 3200.3, "ZBL": 3382.0, "Kr–C": 3181.4, "Molière": 3834.3}, {"distance_Å": 0.5, "r²SCAN": 2282.4, "LDA": 2272.4, "PBE0": 2281.6, "ωB97M-V": 2284.4, "Hartree–Fock": 2291.5, "MP2": 2289.8, "CCSD(T)": 2289.7, "ZBL": 2466.7, "Kr–C": 2305.8, "Molière": 2877.0}, {"distance_Å": 0.6, "r²SCAN": 1256.4, "LDA": 1249.3, "PBE0": 1256.9, "ωB97M-V": 1259.3, "Hartree–Fock": 1267.6, "MP2": 1264.4, "CCSD(T)": 1264.9, "ZBL": 1382.6, "Kr–C": 1275.3, "Molière": 1676.1}, {"distance_Å": 0.7, "r²SCAN": 730.8, "LDA": 725.1, "PBE0": 731.1, "ωB97M-V": 733.0, "Hartree–Fock": 740.1, "MP2": 737.2, "CCSD(T)": 737.5, "ZBL": 816.7, "Kr–C": 743.5, "Molière": 1007.7}, {"distance_Å": 0.8, "r²SCAN": 430.1, "LDA": 425.7, "PBE0": 430.9, "ωB97M-V": 432.3, "Hartree–Fock": 439.1, "MP2": 435.0, "CCSD(T)": 435.8, "ZBL": 501.6, "Kr–C": 450.7, "Molière": 619.2}, {"distance_Å": 0.9, "r²SCAN": 253.1, "LDA": 249.7, "PBE0": 254.1, "ωB97M-V": 255.1, "Hartree–Fock": 261.1, "MP2": 256.4, "CCSD(T)": 257.3, "ZBL": 317.6, "Kr–C": 281.1, "Molière": 386.7}, {"distance_Å": 1.0, "r²SCAN": 151.8, "LDA": 149.2, "PBE0": 152.9, "ωB97M-V": 153.6, "Hartree–Fock": 158.7, "MP2": 154.2, "CCSD(T)": 155.0, "ZBL": 206.3, "Kr–C": 179.1, "Molière": 244.5}, {"distance_Å": 1.1, "r²SCAN": 93.34, "LDA": 91.21, "PBE0": 94.44, "ωB97M-V": 94.93, "Hartree–Fock": 99.62, "MP2": 95.15, "CCSD(T)": 95.93, "ZBL": 136.9, "Kr–C": 116.0, "Molière": 156.2}, {"distance_Å": 1.2, "r²SCAN": 58.38, "LDA": 56.59, "PBE0": 59.48, "ωB97M-V": 59.85, "Hartree–Fock": 64.15, "MP2": 60.27, "CCSD(T)": 60.6, "ZBL": 92.69, "Kr–C": 76.07, "Molière": 100.6}, {"distance_Å": 1.3, "r²SCAN": 36.63, "LDA": 35.05, "PBE0": 37.71, "ωB97M-V": 38.0, "Hartree–Fock": 41.94, "MP2": 38.12, "CCSD(T)": 38.56, "ZBL": 63.86, "Kr–C": 50.36, "Molière": 65.26}, {"distance_Å": 1.4, "r²SCAN": 22.72, "LDA": 21.31, "PBE0": 23.77, "ωB97M-V": 24.02, "Hartree–Fock": 27.69, "MP2": 23.85, "CCSD(T)": 24.41, "ZBL": 44.71, "Kr–C": 33.61, "Molière": 42.58}, {"distance_Å": 1.5, "r²SCAN": 13.74, "LDA": 12.47, "PBE0": 14.77, "ωB97M-V": 14.98, "Hartree–Fock": 18.46, "MP2": 14.63, "CCSD(T)": 15.26, "ZBL": 31.77, "Kr–C": 22.57, "Molière": 27.93}, {"distance_Å": 1.6, "r²SCAN": 7.95, "LDA": 6.795, "PBE0": 8.945, "ωB97M-V": 9.146, "Hartree–Fock": 12.47, "MP2": 8.757, "CCSD(T)": 9.339, "ZBL": 22.88, "Kr–C": 15.23, "Molière": 18.4}, {"distance_Å": 1.8, "r²SCAN": 1.844, "LDA": 0.884, "PBE0": 2.762, "ωB97M-V": 2.965, "Hartree–Fock": 6.037, "MP2": 2.815, "CCSD(T)": 3.071, "ZBL": 12.29, "Kr–C": 7.029, "Molière": 8.074}, {"distance_Å": 2.0, "r²SCAN": -0.648, "LDA": -1.468, "PBE0": 0.163, "ωB97M-V": 0.377, "Hartree–Fock": 3.196, "MP2": 0.333, "CCSD(T)": 0.45, "ZBL": 6.872, "Kr–C": 3.287, "Molière": 3.588}, {"distance_Å": 2.2, "r²SCAN": -1.674, "LDA": -2.528, "PBE0": -1.031, "ωB97M-V": -0.842, "Hartree–Fock": 1.807, "MP2": -1.271, "CCSD(T)": -0.911, "ZBL": 3.961, "Kr–C": 1.553, "Molière": 1.611}], "closest_approach": {"about": "The turning point of a head-on collision with that energy in the centre-of-mass frame, by interpolating each method's energies.", "values": [{"energy_eV": 1, "distance_Å": {"r²SCAN": 1.85, "LDA": 1.793, "PBE0": 1.917, "ωB97M-V": 1.936, "MP2": 1.936, "CCSD(T)": 1.946, "ZBL": 2.737, "Kr–C": 2.319, "Molière": 2.32}, "formulas'_errors_in_%_of_r²SCAN's_distance": {"ZBL": 47.9, "Kr–C": 25.3, "Molière": 25.4}, "of_the_methods_but_Hartree–Fock": {"spread_in_%_of_r²SCAN's_distance": 8.2, "against_ZBL": "all stop the atoms closer together"}}, {"energy_eV": 3, "distance_Å": {"r²SCAN": 1.745, "LDA": 1.706, "PBE0": 1.788, "ωB97M-V": 1.798, "Hartree–Fock": 2.021, "MP2": 1.79, "CCSD(T)": 1.804, "ZBL": 2.304, "Kr–C": 2.024, "Molière": 2.044}, "formulas'_errors_in_%_of_r²SCAN's_distance": {"ZBL": 32.0, "Kr–C": 16.0, "Molière": 17.1}, "of_the_methods_but_Hartree–Fock": {"spread_in_%_of_r²SCAN's_distance": 5.6, "against_ZBL": "all stop the atoms closer together"}}, {"energy_eV": 10, "distance_Å": {"r²SCAN": 1.559, "LDA": 1.538, "PBE0": 1.578, "ωB97M-V": 1.582, "Hartree–Fock": 1.658, "MP2": 1.574, "CCSD(T)": 1.586, "ZBL": 1.87, "Kr–C": 1.708, "Molière": 1.748}, "formulas'_errors_in_%_of_r²SCAN's_distance": {"ZBL": 19.9, "Kr–C": 9.6, "Molière": 12.1}, "of_the_methods_but_Hartree–Fock": {"spread_in_%_of_r²SCAN's_distance": 3.1, "against_ZBL": "all stop the atoms closer together"}}, {"energy_eV": 30, "distance_Å": {"r²SCAN": 1.342, "LDA": 1.332, "PBE0": 1.35, "ωB97M-V": 1.352, "Hartree–Fock": 1.381, "MP2": 1.351, "CCSD(T)": 1.355, "ZBL": 1.517, "Kr–C": 1.428, "Molière": 1.483}, "formulas'_errors_in_%_of_r²SCAN's_distance": {"ZBL": 13.0, "Kr–C": 6.4, "Molière": 10.5}, "of_the_methods_but_Hartree–Fock": {"spread_in_%_of_r²SCAN's_distance": 1.7, "against_ZBL": "all stop the atoms closer together"}}, {"energy_eV": 100, "distance_Å": {"r²SCAN": 1.086, "LDA": 1.081, "PBE0": 1.088, "ωB97M-V": 1.089, "Hartree–Fock": 1.099, "MP2": 1.089, "CCSD(T)": 1.091, "ZBL": 1.18, "Kr–C": 1.135, "Molière": 1.201}, "formulas'_errors_in_%_of_r²SCAN's_distance": {"ZBL": 8.7, "Kr–C": 4.5, "Molière": 10.7}, "of_the_methods_but_Hartree–Fock": {"spread_in_%_of_r²SCAN's_distance": 0.9, "against_ZBL": "all stop the atoms closer together"}}, {"energy_eV": 300, "distance_Å": {"r²SCAN": 0.868, "LDA": 0.865, "PBE0": 0.868, "ωB97M-V": 0.869, "Hartree–Fock": 0.873, "MP2": 0.87, "CCSD(T)": 0.871, "ZBL": 0.913, "Kr–C": 0.886, "Molière": 0.955}, "formulas'_errors_in_%_of_r²SCAN's_distance": {"ZBL": 5.2, "Kr–C": 2.1, "Molière": 10.1}, "of_the_methods_but_Hartree–Fock": {"spread_in_%_of_r²SCAN's_distance": 0.6, "against_ZBL": "all stop the atoms closer together"}}, {"energy_eV": 1000, "distance_Å": {"r²SCAN": 0.641, "LDA": 0.64, "PBE0": 0.641, "ωB97M-V": 0.642, "Hartree–Fock": 0.643, "MP2": 0.643, "CCSD(T)": 0.643, "ZBL": 0.661, "Kr–C": 0.644, "Molière": 0.702}, "formulas'_errors_in_%_of_r²SCAN's_distance": {"ZBL": 3.0, "Kr–C": 0.4, "Molière": 9.4}, "of_the_methods_but_Hartree–Fock": {"spread_in_%_of_r²SCAN's_distance": 0.4, "against_ZBL": "all stop the atoms closer together"}}, {"energy_eV": 3000, "distance_Å": {"r²SCAN": 0.459, "LDA": 0.4585, "PBE0": 0.459, "ωB97M-V": 0.4591, "Hartree–Fock": 0.4595, "MP2": 0.4593, "CCSD(T)": 0.4593, "ZBL": 0.4686, "Kr–C": 0.4589, "Molière": 0.4926}, "formulas'_errors_in_%_of_r²SCAN's_distance": {"ZBL": 2.1, "Kr–C": 0.0, "Molière": 7.3}, "of_the_methods_but_Hartree–Fock": {"spread_in_%_of_r²SCAN's_distance": 0.2, "against_ZBL": "all stop the atoms closer together"}}]}, "momentum_transfer_cross_section": {"about": "The classical scattering integral of 1 − cos θ over the impact area, at that energy in the centre-of-mass frame, by our own quadrature. A calculated curve counts only where it's positive, so the pair's attraction is left out. The nuclear stopping is the energy that the moving atom loses to one at rest, integrated over the impact area, and so is that area times half its loss in a head-on collision. It's for the elements' mean masses, and leaves out electronic stopping.", "values": [{"energy_eV": 100, "area_Å²": {"r²SCAN": 4.25, "LDA": 4.21, "PBE0": 4.27, "ωB97M-V": 4.28, "MP2": 4.28, "CCSD(T)": 4.29, "ZBL": 5.09, "Kr–C": 4.66, "Molière": 5.15}, "formulas'_errors_in_%_of_r²SCAN's_area": {"ZBL": 19.7, "Kr–C": 9.6, "Molière": 21.1}, "nuclear_stopping": {"Cu on La": {"energy_in_the_laboratory_eV": 146, "eV_Å²": {"r²SCAN": 267.0, "ZBL": 319.0}}, "La on Cu": {"energy_in_the_laboratory_eV": 319, "eV_Å²": {"r²SCAN": 583.0, "ZBL": 698.0}}}}, {"energy_eV": 300, "area_Å²": {"r²SCAN": 2.76, "LDA": 2.74, "PBE0": 2.76, "ωB97M-V": 2.76, "MP2": 2.77, "CCSD(T)": 2.77, "ZBL": 3.11, "Kr–C": 2.92, "Molière": 3.35}, "formulas'_errors_in_%_of_r²SCAN's_area": {"ZBL": 13.0, "Kr–C": 6.1, "Molière": 21.7}, "nuclear_stopping": {"Cu on La": {"energy_in_the_laboratory_eV": 437, "eV_Å²": {"r²SCAN": 519.0, "ZBL": 586.0}}, "La on Cu": {"energy_in_the_laboratory_eV": 956, "eV_Å²": {"r²SCAN": 1130.0, "ZBL": 1280.0}}}}, {"energy_eV": 1000, "area_Å²": {"r²SCAN": 1.58, "LDA": 1.58, "PBE0": 1.58, "ωB97M-V": 1.59, "MP2": 1.59, "CCSD(T)": 1.59, "ZBL": 1.69, "Kr–C": 1.6, "Molière": 1.9}, "formulas'_errors_in_%_of_r²SCAN's_area": {"ZBL": 6.7, "Kr–C": 1.3, "Molière": 19.8}, "nuclear_stopping": {"Cu on La": {"energy_in_the_laboratory_eV": 1457, "eV_Å²": {"r²SCAN": 995.0, "ZBL": 1060.0}}, "La on Cu": {"energy_in_the_laboratory_eV": 3186, "eV_Å²": {"r²SCAN": 2170.0, "ZBL": 2320.0}}}}, {"energy_eV": 3000, "area_Å²": {"r²SCAN": 0.845, "LDA": 0.843, "PBE0": 0.845, "ωB97M-V": 0.845, "MP2": 0.847, "CCSD(T)": 0.847, "ZBL": 0.887, "Kr–C": 0.848, "Molière": 0.998}, "formulas'_errors_in_%_of_r²SCAN's_area": {"ZBL": 5.0, "Kr–C": 0.4, "Molière": 18.1}, "nuclear_stopping": {"Cu on La": {"energy_in_the_laboratory_eV": 4372, "eV_Å²": {"r²SCAN": 1590.0, "ZBL": 1670.0}}, "La on Cu": {"energy_in_the_laboratory_eV": 9558, "eV_Å²": {"r²SCAN": 3480.0, "ZBL": 3650.0}}}}]}, "electronic_states": {"about": "In r²SCAN. The screening is the energy as a share of the bare nuclei's repulsion. The spin is the excess of electrons with one spin over those with the other, or 2S. Where S² is well over S(S + 1), the determinant mixes several spin states, and its spin needn't be the true ground state's. Other methods' spins are given where their lowest configuration's differs. A dipole is positive if the second atom's end is. The next configuration's energy is over the lowest's, and is given only where one that was run lies within 1 eV. It has to differ in its numbers of σ, π, δ or φ electrons, or of doubly filled orbitals.", "values": [{"distance_Å": 0.3, "screening": 0.122, "electrons": "32 σ, 36 π, 14 δ, 4 φ", "spin": 0, "S²": 1.0, "highest_filled_level_eV": -3.24, "dipole_D": 0.97, "spin_in_other_methods": {"LDA": 2, "PBE0": 2, "ωB97M-V": 2, "Hartree–Fock": 2}, "next_configuration_eV": 0.75, "starts_tried": 14}, {"distance_Å": 0.35, "screening": 0.0961, "electrons": "32 σ, 36 π, 14 δ, 4 φ", "spin": 0, "S²": 1.0, "highest_filled_level_eV": -3.42, "dipole_D": 0.89, "spin_in_other_methods": {"LDA": 2, "PBE0": 2, "ωB97M-V": 2, "Hartree–Fock": 2}, "next_configuration_eV": 0.8, "starts_tried": 16}, {"distance_Å": 0.4, "screening": 0.0766, "electrons": "32 σ, 36 π, 14 δ, 4 φ", "spin": 0, "S²": 1.01, "highest_filled_level_eV": -2.65, "dipole_D": 0.44, "spin_in_other_methods": {"LDA": 2, "PBE0": 2, "ωB97M-V": 2, "Hartree–Fock": 2}, "next_configuration_eV": 0.72, "starts_tried": 16}, {"distance_Å": 0.45, "screening": 0.0603, "electrons": "33 σ, 36 π, 14 δ, 3 φ", "spin": 4, "S²": 6.0, "highest_filled_level_eV": -3.78, "dipole_D": 0.16, "starts_tried": 28}, {"distance_Å": 0.5, "screening": 0.0479, "electrons": "34 σ, 36 π, 14 δ, 2 φ", "spin": 4, "S²": 6.01, "highest_filled_level_eV": -4.1, "dipole_D": -0.45, "next_configuration_eV": 0.22, "starts_tried": 25}, {"distance_Å": 0.6, "screening": 0.0317, "electrons": "34 σ, 37 π, 14 δ, 1 φ", "spin": 4, "S²": 6.01, "highest_filled_level_eV": -2.64, "dipole_D": 1.31, "spin_in_other_methods": {"MP2": 0}, "next_configuration_eV": 0.49, "starts_tried": 28}, {"distance_Å": 0.7, "screening": 0.0215, "electrons": "36 σ, 36 π, 14 δ", "spin": 2, "S²": 2.01, "highest_filled_level_eV": -3.19, "dipole_D": 1.59, "next_configuration_eV": 0.12, "starts_tried": 24}, {"distance_Å": 0.8, "screening": 0.0145, "electrons": "36 σ, 37 π, 13 δ", "spin": 2, "S²": 2.08, "highest_filled_level_eV": -2.99, "dipole_D": 2.13, "next_configuration_eV": 0.17, "starts_tried": 25}, {"distance_Å": 0.9, "screening": 0.00957, "electrons": "36 σ, 38 π, 12 δ", "spin": 2, "S²": 2.04, "highest_filled_level_eV": -3.17, "dipole_D": 2.94, "next_configuration_eV": 0.75, "starts_tried": 18}, {"distance_Å": 1.0, "screening": 0.00638, "electrons": "36 σ, 38 π, 12 δ", "spin": 2, "S²": 2.03, "highest_filled_level_eV": -3.33, "dipole_D": 4.06, "starts_tried": 18}, {"distance_Å": 1.1, "screening": 0.00431, "electrons": "36 σ, 38 π, 12 δ", "spin": 2, "S²": 2.03, "highest_filled_level_eV": -3.47, "dipole_D": 5.06, "starts_tried": 19}, {"distance_Å": 1.2, "screening": 0.00294, "electrons": "36 σ, 38 π, 12 δ", "spin": 2, "S²": 2.03, "highest_filled_level_eV": -3.55, "dipole_D": 5.75, "starts_tried": 19}, {"distance_Å": 1.3, "screening": 0.002, "electrons": "36 σ, 38 π, 12 δ", "spin": 2, "S²": 2.03, "highest_filled_level_eV": -3.57, "dipole_D": 6.15, "next_configuration_eV": 0.98, "starts_tried": 19}, {"distance_Å": 1.4, "screening": 0.00134, "electrons": "36 σ, 38 π, 12 δ", "spin": 2, "S²": 2.02, "highest_filled_level_eV": -3.53, "dipole_D": 6.29, "next_configuration_eV": 0.89, "starts_tried": 19}, {"distance_Å": 1.5, "screening": 0.000866, "electrons": "36 σ, 38 π, 12 δ", "spin": 2, "S²": 2.02, "highest_filled_level_eV": -3.46, "dipole_D": 6.29, "next_configuration_eV": 0.75, "starts_tried": 19}, {"distance_Å": 1.6, "screening": 0.000534, "electrons": "36 σ, 38 π, 12 δ", "spin": 2, "S²": 2.02, "highest_filled_level_eV": -3.35, "dipole_D": 6.22, "next_configuration_eV": 0.62, "starts_tried": 19}, {"distance_Å": 1.8, "screening": 0.000139, "electrons": "36 σ, 38 π, 12 δ", "spin": 2, "S²": 2.03, "highest_filled_level_eV": -3.1, "dipole_D": 5.99, "next_configuration_eV": 0.37, "starts_tried": 16}, {"distance_Å": 2.0, "screening": -5.45e-05, "electrons": "36 σ, 38 π, 12 δ", "spin": 2, "S²": 2.04, "highest_filled_level_eV": -2.88, "dipole_D": 5.67, "next_configuration_eV": 0.14, "starts_tried": 17}, {"distance_Å": 2.2, "screening": -0.000155, "electrons": "37 σ, 37 π, 12 δ", "spin": 2, "S²": 2.02, "highest_filled_level_eV": -3.09, "dipole_D": 3.51, "spin_in_other_methods": {"MP2": 0, "CCSD(T)": 0}, "next_configuration_eV": 0.04, "starts_tried": 20}]}, "convergence_with_the_basis": [{"distance_Å": 0.45, "r²SCAN_eV": {"double_zeta": 3259.9, "triple_zeta": 3192.2, "quadruple_zeta": 3175.3}, "triple_over_quadruple_in_%": 0.5}, {"distance_Å": 0.9, "r²SCAN_eV": {"double_zeta": 258.8, "triple_zeta": 253.1, "quadruple_zeta": 252.4}, "triple_over_quadruple_in_%": 0.3}, {"distance_Å": 1.3, "r²SCAN_eV": {"double_zeta": 37.66, "triple_zeta": 36.63, "quadruple_zeta": 36.3}, "triple_over_quadruple_in_%": 0.9}, {"distance_Å": 1.8, "r²SCAN_eV": {"double_zeta": 2.008, "triple_zeta": 1.844, "quadruple_zeta": 1.772}, "triple_over_quadruple_in_%": 4.1}], "against_VASP": {"about": "How close VASP's PAW files can come. These are other runs than those above: r²SCAN without spin and with Fermi smearing of 0.3 eV, for the pair and its atoms, so that both codes treat spin and occupations alike. The values are free energies. VASP had its PBE-made files, a cubic box of 11 Å and the stated cutoff. Its error is against PySCF with all electrons, and includes those of its frozen cores, its overlapping spheres, its cutoff and its box, and that of PySCF's basis. The box's reached 3.5% in tests with Cs, at 3 eV. VASP's error is given as a percentage only where the all-electron repulsion is over 3 eV. A null is a run that didn't converge or finish, as VASP's may not where its spheres overlap far.", "values": [{"distance_Å": 1.0, "all_electrons_eV": 152.2, "VASP_eV": {"Cu and La_s at 400 eV": 197.5, "Cu_pv and La at 400 eV": 142.3, "Cu_sv_GW and La_GW at 900 eV": 163.4}, "error_in_%": {"Cu and La_s at 400 eV": 29.8, "Cu_pv and La at 400 eV": -6.5, "Cu_sv_GW and La_GW at 900 eV": 7.4}}, {"distance_Å": 1.1, "all_electrons_eV": 93.71, "VASP_eV": {"Cu and La_s at 400 eV": 136.7, "Cu_pv and La at 400 eV": 97.49, "Cu_sv_GW and La_GW at 900 eV": 100.3}, "error_in_%": {"Cu and La_s at 400 eV": 45.8, "Cu_pv and La at 400 eV": 4.0, "Cu_sv_GW and La_GW at 900 eV": 7.0}}, {"distance_Å": 1.2, "all_electrons_eV": 58.75, "VASP_eV": {"Cu and La_s at 400 eV": 94.57, "Cu_pv and La at 400 eV": 67.36, "Cu_sv_GW and La_GW at 900 eV": 61.74}, "error_in_%": {"Cu and La_s at 400 eV": 61.0, "Cu_pv and La at 400 eV": 14.7, "Cu_sv_GW and La_GW at 900 eV": 5.1}}, {"distance_Å": 1.3, "all_electrons_eV": 36.96, "VASP_eV": {"Cu and La_s at 400 eV": 65.05, "Cu_pv and La at 400 eV": 44.37, "Cu_sv_GW and La_GW at 900 eV": 38.13}, "error_in_%": {"Cu and La_s at 400 eV": 76.0, "Cu_pv and La at 400 eV": 20.1, "Cu_sv_GW and La_GW at 900 eV": 3.2}}, {"distance_Å": 1.4, "all_electrons_eV": 23.01, "VASP_eV": {"Cu and La_s at 400 eV": 44.07, "Cu_pv and La at 400 eV": 27.69, "Cu_sv_GW and La_GW at 900 eV": 23.37}, "error_in_%": {"Cu and La_s at 400 eV": 91.5, "Cu_pv and La at 400 eV": 20.3, "Cu_sv_GW and La_GW at 900 eV": 1.6}}, {"distance_Å": 1.5, "all_electrons_eV": 13.98, "VASP_eV": {"Cu and La_s at 400 eV": 28.92, "Cu_pv and La at 400 eV": 16.52, "Cu_sv_GW and La_GW at 900 eV": 13.99}, "error_in_%": {"Cu and La_s at 400 eV": 106.9, "Cu_pv and La at 400 eV": 18.2, "Cu_sv_GW and La_GW at 900 eV": 0.1}}, {"distance_Å": 1.6, "all_electrons_eV": 8.127, "VASP_eV": {"Cu and La_s at 400 eV": 17.88, "Cu_pv and La at 400 eV": 9.376, "Cu_sv_GW and La_GW at 900 eV": 8.021}, "error_in_%": {"Cu and La_s at 400 eV": 120.0, "Cu_pv and La at 400 eV": 15.4, "Cu_sv_GW and La_GW at 900 eV": -1.3}}, {"distance_Å": 1.8, "all_electrons_eV": 1.905, "VASP_eV": {"Cu and La_s at 400 eV": 4.985, "Cu_pv and La at 400 eV": 2.162, "Cu_sv_GW and La_GW at 900 eV": 1.824}}, {"distance_Å": 2.0, "all_electrons_eV": -0.712, "VASP_eV": {"Cu and La_s at 400 eV": -0.096, "Cu_pv and La at 400 eV": -0.648, "Cu_sv_GW and La_GW at 900 eV": -0.742}}, {"distance_Å": 2.2, "all_electrons_eV": -1.826, "VASP_eV": {"Cu and La_s at 400 eV": -1.72, "Cu_pv and La at 400 eV": -1.804, "Cu_sv_GW and La_GW at 900 eV": -1.833}}]}, "notes_on_the_results": {"doubts": ["At 1.2, 1.3, 1.4, 1.5, 1.6, 1.8, 2 Å a coupled-cluster amplitude is over 0.25, so one determinant describes the pair poorly, and MP2 and CCSD(T) are less sure there."]}, "run_times": ["a free atom's levels in PySCF, in r²SCAN and then Hartree–Fock, to choose its frozen core, 2 runs (1 atoms): 3 to 38 s each on 16 vCPUs (AMD EPYC).", "all-electron runs of a free atom in PySCF: a search of its configurations in r²SCAN, and then LDA, PBE0, ωB97M-V, Hartree–Fock, MP2 and CCSD(T), 2 runs (1 atoms): 24 to 1,109 s each on 16 vCPUs (AMD EPYC, Intel Xeon).", "all-electron runs of the pair at each distance in PySCF: a search of its configurations in r²SCAN, and then LDA, PBE0, ωB97M-V, Hartree–Fock, MP2 and CCSD(T) (2 atoms): 8,884 s on 32 vCPUs (Intel Xeon).", "a search of the pair's configurations, in all-electron Hartree–Fock in PySCF (2 atoms): 7,687 s on 16 vCPUs (AMD EPYC).", "all-electron runs of a free atom in PySCF, from each high-spin filling of its s and d orbitals: r²SCAN, LDA, PBE0, ωB97M-V, Hartree–Fock, MP2 and CCSD(T), 2 runs (1 atoms): 27 to 570 s each on 16 vCPUs (AMD EPYC).", "all-electron r²SCAN single points without spin in PySCF, of the pair and its atoms (2 atoms): 255 s on 16 vCPUs (AMD EPYC)."]}